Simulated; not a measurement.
{"formula": "TiP2S6", "space_group": "Fdd2", "property": "quasiparticle band gap", "method": {"name": "G₀W₀ from r²SCAN, without phonons or spin–orbit coupling", "program": "dft", "known_error": "In our tests on nine chalcogenides, nitrides and silicides of early transition metals, G₀W₀ from r²SCAN missed the measured gap by 0.15 eV on average, and was usually too wide."}, "notes": ["Excitons absorb light below this gap: by some tens of meV in a covalent semiconductor, by up to several tenths of an eV in an oxide, and by 1 to 4 eV where molecular ions or separate groups, such as NO₂⁻ or VO₄³⁻, hold them.", "The DFT code gives the quasiparticle levels, and our own scripts extrapolate them in plane waves and k-points and interpolate them onto a denser mesh of k-points.", "Coordinates of k are in the reciprocal axes of the conventional cell."], "caution": "The crystal's structure or ground state is in some doubt; see the notes after the results.", "structure": {"cell": {"a": 7.944, "b": 11.28, "c": 21.172}, "sites": [["Ti", "8a", 0, 0, 0], ["P", "16b", 0.1086, 0.0626, 0.1634], ["S", "16b", 0.0188, 0.2292, 0.1738], ["S", "16b", 0.0308, 0.2723, 0.3293], ["S", "16b", 0.016, 0.2157, 0.9864]], "relaxed_in": "r²SCAN", "starting_structure": "a measured one from the Crystallography Open Database"}, "values": {"band_gap_eV": 2.62, "gap_type": "indirect, but nearly direct", "valence_top_at": "near k = (0.47, 0.33, 0)", "conduction_bottom_at": "near k = (0.62, 0, 0)", "least_direct_gap_eV": 2.64, "least_direct_gap_at": "near k = (0.52, 0.23, 0)", "numerical_error_eV": 0.07, "quasiparticle_weight_at_valence_top": 0.73, "quasiparticle_weight_at_conduction_bottom": 0.68, "gap_between_the_same_states_in_r²SCAN_eV": 1.64, "gap_between_the_same_states_with_bare_exchange_eV": 10.8}, "ground_state": {"method": "r²SCAN", "program": "dft", "energy_above_hull_meV_per_atom": 0, "band_gap_eV": 1.64, "magnetic_order": "none"}, "notes_on_the_results": {"notes": ["At their nearest, the two edges' k-points lie 0.22 Å⁻¹ apart.", "Other k-points, in another valley or along a flat band, lie so near an edge in energy that whether the gap is direct is too close to tell. Taken at face value, the conduction band is 0.04 eV higher at a point near k = (0.41, 0.33, 0.11) than at a point near k = (0.62, 0, 0).", "On 15 k-points, with the screening and the empty bands cut off at 100 eV, G₀W₀'s gap is an unconverged 2.81 eV. Extrapolating the mesh, from 8 and 15 points, changes that by −0.03 eV. Extrapolating the basis, by runs with harder PAW files and cutoffs of up to 260 eV on a coarser mesh, and by a remainder that is fitted to higher cutoffs in small cells, changes it by −0.17 eV. An edge lies between the mesh's points, where the correction is interpolated. The numerical error is about ±0.07 eV, mostly from the basis.", "The remaining notes are on the crystal's structure and ground state.", "Its volume ends 9% larger and its cell's a ends 7% longer than in the measured structure from which it began, which is beyond the usual error."]}, "run_times": {"this_property": ["G₀W₀@r²SCAN quasiparticle energies with their ground state, 3 runs (18 atoms): from 24 s (2 k-points, 1,135 bands, 100 eV screening cutoff) to 60 s (2×2×2 k-mesh, 1,135 bands, 100 eV screening cutoff) on 4 vCPUs (AMD EPYC), summing to 2.1 min.", "G₀W₀@r²SCAN quasiparticle energies with their ground state, 2 runs (18 atoms): 29 s (2 k-points, 2,341 bands, 165 eV screening cutoff) and 63 s (15 k-points, 1,135 bands, 100 eV screening cutoff) on 16 vCPUs (AMD EPYC).", "G₀W₀@r²SCAN quasiparticle energies with their ground state (18 atoms, 2 k-points, 4,573 bands, 260 eV screening cutoff): 97 s on 60 vCPUs (Intel Xeon).", "r²SCAN single point with band energies (18 atoms, 24 k-points, bands at 5 k-points): 13 s on 4 vCPUs (AMD EPYC).", "Together these used 2.2 vCPU-hours."]}}